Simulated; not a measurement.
{"formula": "RbTe2O6", "space_group": "Fd-3m", "property": "Bader charges", "method": {"name": "r²SCAN, with Bader's analysis of the density", "program": "our DFT code", "known_error": "In our tests on over 100 crystals, our DFT code's and VASP's mean charges of an element differed by 0.01 e in the median, and by about 0.3 e at most, in perchlorates, where our DFT code's match a calculation with all the electrons."}, "notes": ["A Bader charge is not an oxidation state: in a salt it's usually smaller, and in an alloy it also counts how the atoms share the space.", "Our own script averages the atoms' charges, and gives any maximum of the density on a bond between two like atoms of a non-metal or metalloid to those atoms.", "Electrons between the atoms, as in an electride, count as an atom's unless the density has a maximum there.", "The values leave out spin–orbit coupling.", "The remaining notes are on the crystal's structure and ground state.", "A real form can lie above another if it is made at high pressure or temperature. DFT can also misrank two forms, as r²SCAN puts rutile above anatase, and hcp Co above bcc."], "caution": "The crystal's structure or ground state is in some doubt; see the notes after the results.", "values": {"mean_charges_e": {"Rb": 0.92, "Te": 3.22, "O": -1.23}, "mean_basin_volumes_Å3": {"Rb": 29.3, "Te": 9.5, "O": 15.3}}, "structure": {"origin_choice": 2, "cell": {"a": 10.402}, "sites": [["Rb", "8a", 0.125, 0.125, 0.125], ["Te", "16d", 0.5, 0.5, 0.5], ["O", "48f", 0.4317, 0.125, 0.125]], "relaxed_in": "r²SCAN", "starting_structure": "a calculated one from the Materials Project"}, "ground_state": {"method": "r²SCAN", "program": "our DFT code", "energy_above_hull_meV_per_atom": 13, "magnetic_order": "none"}, "notes_on_the_results": {"notes": ["The remaining notes are on the crystal's structure and ground state.", "The crystal lies 13 meV per atom above another structure of this formula, one built by analogy with a form of KTe₂O₆, in space group C2/m.", "The ground state's bands, in r²SCAN, touch or overlap only slightly, and that functional can close a real gap."]}, "run_times": {"this_property": ["Our DFT code, r²SCAN single point with Bader charges (18 atoms, 5×5×5 k-mesh): 13 s on 4 vCPUs (AMD EPYC)."]}}